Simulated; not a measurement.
{"formula": "Fr2KMoF6", "space_group": "Fm-3m", "property": "band gap", "method": {"name": "HSE06, without phonons or spin–orbit coupling", "program": "dft", "known_error": "In our one test on a magnet of a 4d or 5d metal HSE06's gap was about 2 eV wider than the measured one, and in 44 magnetic insulators of 3d metals it missed by 0.7 eV on average."}, "notes": ["The least direct gap is taken within one spin.", "Excitations within a partly filled d shell can absorb light far below this gap.", "Spin–orbit coupling, which is left out, may change this gap.", "An atomic sphere holds only a third to three quarters of a 4d or 5d ion's spin.", "The remaining notes are on the crystal's structure and ground state.", "Nearly all the compounds of Fr from which the hull is built are copies of like elements' compounds, so a missing competing phase is likelier than usual.", "The gap in r²SCAN+U may be too narrow, but a U on Mo or W can also open a gap in a crystal that is really a metal.", "r²SCAN+U can choose the wrong magnetic order, or give one to a crystal that really has none."], "caution": "The crystal's structure or ground state is in some doubt; see the notes after the results.", "structure": {"cell": {"a": 9.303}, "sites": [["Fr", "8c", 0.25, 0.25, 0.25], ["K", "4a", 0, 0, 0], ["Mo", "4b", 0.5, 0.5, 0.5], ["F", "24e", 0.2773, 0, 0]], "relaxed_in": "r²SCAN+U (U = 2.7 eV on Mo)", "starting_structure": "a guess, made by putting other elements into another crystal's structure, with its cell estimated from like compounds, by learned potentials and a fit to DFT's volumes"}, "values": {"band_gap_eV": 4.02, "gap_type": "indirect", "valence_top_at": "X", "conduction_bottom_at": "Γ", "least_direct_gap_eV": 4.11, "least_direct_gap_at": "Γ", "band_gap_with_spin_orbit_eV": null, "sizes_of_the_largest_moments_within_atomic_spheres_μB": {"Mo": 1.75}}, "ground_state": {"method": "r²SCAN+U", "program": "dft", "energy_above_hull_meV_per_atom": 0, "band_gap_eV": 4.15, "band_gap_with_spin_orbit_eV": 4.11, "magnetic_order": "ferromagnetic", "kind_of_order_is_decided_in_this_method": false}, "notes_on_the_results": {"notes": ["Both edges belong to the majority spin.", "HSE06 with spin–orbit coupling isn't set up here for magnets. The change that the coupling makes in r²SCAN+U would leave a gap of 3.98 eV, but what it does to this partly filled shell there needn't hold in HSE06.", "The remaining notes are on the crystal's structure and ground state.", "The magnetic order is undecided, since the lowest states are too close to rank with confidence.", "The gap depends on the order: in r²SCAN+U and on the same k-points, another state, with opposed spins and no net moment, has a gap that is 0.08 eV wider."]}, "run_times": {"this_property": ["HSE06 single point with band energies (10 atoms, 3×3×3 k-mesh, bands at 3 k-points, spin-polarised): 20 s on 16 vCPUs (Intel Xeon).", "PBEsol+U single point (10 atoms, 16 k-points, spin-polarised): 3 s on 4 vCPUs (AMD EPYC).", "HSE06 single point (10 atoms, 3×3×3 k-mesh, spin-polarised): 22 s on 16 vCPUs (AMD EPYC).", "Together these used 11 vCPU-minutes."]}}